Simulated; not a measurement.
{"formula": "Sc2MgAu4Sn", "space_group": "R-3m", "property": "Mössbauer parameters", "of": {"nucleus": "197Au"}, "method": {"name": "r²SCAN", "program": "dft", "known_error": "Those of linear gold(I) were 11 to 38% too small, and those of square-planar gold(III) up to 1.9 mm/s off, most of all where the measured one is near zero."}, "notes": ["Spin–orbit coupling is left out, which can move the gradients at and beside Au and Sn. In our tests it moved some heavy elements' by next to nothing, and Bi's in Bi₂Se₃ by over half.", "The line was fitted to shifts from −1.47 to +2.45 mm/s, so one outside that range may be further off."], "values": {"sites": {"Au1": {"isomer_shift_mm_per_s": null, "quadrupole_splitting_mm_per_s": -0.15, "Vzz_1e21_V_per_m2": -1.42, "asymmetry": 0, "Vzz_axis": "along c (along its bonds to Mg and Sc)"}, "Au2": {"isomer_shift_mm_per_s": null, "quadrupole_splitting_mm_per_s": 0.74, "Vzz_1e21_V_per_m2": 6.95, "asymmetry": 0, "Vzz_axis": "along c (along its bonds to Sc and Sn)"}}}, "structure": {"cell": {"a": 4.727, "c": 23.521}, "sites": [["Sc", "6c", 0, 0, 0.2471], ["Mg", "3a", 0, 0, 0], ["Au", "6c", 0, 0, 0.1172], ["Au", "6c", 0, 0, 0.3669], ["Sn", "3b", 0, 0, 0.5]], "relaxed_in": "r²SCAN", "starting_structure": "a calculated one from the Alexandria database"}, "ground_state": {"method": "r²SCAN", "program": "dft", "energy_above_hull_meV_per_atom": 88, "magnetic_order": "none"}, "notes_on_the_results": {"notes": ["The parameters are for atoms at rest. Velocities are for the γ ray of 77.3 keV. The splitting has the sign of eQVzz, for the ground level's tabulated quadrupole moment Q of +547 mb (Stone, IAEA, INDC(NDS)-0833, 2021). A site's number counts its element's sites in the structure's order.", "At Au1 the isomer shift comes out as +5.39 mm/s.", "At Au2 the isomer shift comes out as +4.53 mm/s.", "By Löwdin's projections in the DFT code, Au1's d orbitals hold 9.65 electrons, and dxy + dx²−y² − (dxz + dyz)/2 − dz² is −0.04, with z along the axis of Vzz; Au2's d orbitals hold 9.71 electrons, and dxy + dx²−y² − (dxz + dyz)/2 − dz² is +0.04, with z along the axis of Vzz. These counts move charge from anions to cations, so they compare only between sites with like neighbours, and to about 0.03 electron. A positive imbalance makes Vzz more positive, but uneven p orbitals, which aren't counted, often outweigh it.", "The isomer shift is against a source in Pt, from the density at the nucleus by a straight line that is fitted to the measured shifts of 12 sites. It misses those by nearly a fifth of their range, so the shift isn't given as a value."]}, "run_times": {"this_property": ["r²SCAN single point with electric field gradients (8 atoms, 2,916 k-points): 83 s on 4 vCPUs (Intel Xeon).", "r²SCAN single point with electric field gradients on a coarser k-mesh as a check (8 atoms, 1,372 k-points): 87 s on 4 vCPUs (Intel Xeon).", "r²SCAN single point (8 atoms, 784 k-points): 30 s on 4 vCPUs (AMD EPYC).", "Together these used 13 vCPU-minutes."]}}